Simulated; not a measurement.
{"formula": "InUS4", "space_group": "P2/m", "property": "band gap", "method": {"name": "HSE06, without phonons or spin–orbit coupling", "program": "dft", "known_error": "We have no test on such magnets, and in our tests on four magnetic dioxides of actinides HSE06 missed the measured gap by 0.3 eV on average."}, "notes": ["Whether the gap is direct is judged in the zone of the magnetic cell, which is twice as large as the crystal's primitive cell and folds its bands.", "Spin–orbit coupling, which is left out, splits a partly filled f shell, and may change this gap markedly.", "The remaining notes are on the crystal's structure and ground state.", "A partly filled 5f shell has several states in r²SCAN, and a calculation can end in one that is up to 0.1 eV per atom above the lowest, with another gap and another ranking of the magnetic orders.", "The ground state's moments on uranium are the spins alone, without the orbital moments that spin–orbit coupling brings. The real moments on uranium, and their order, may be quite different, or they may vanish.", "r²SCAN puts the filled 5f levels of uranium too high and the empty ones too low, so the real gap may be much wider than r²SCAN's.", "r²SCAN+rVV10 can choose the wrong magnetic order, or give one to a crystal that really has none."], "values": {"band_gap_eV": 2.33, "gap_type": "indirect", "least_direct_gap_eV": 2.38, "band_gap_with_spin_orbit_eV": null}, "structure": {"cell": {"a": 6.428, "b": 3.912, "c": 5.927, "beta": 92.59}, "sites": [["In", "1a", 0, 0, 0], ["U", "1e", 0.5, 0.5, 0], ["S", "2m", 0.3418, 0, 0.7491], ["S", "2n", 0.1705, 0.5, 0.2421]], "relaxed_in": "r²SCAN+rVV10", "starting_structure": "a calculated one from the Alexandria database"}, "ground_state": {"method": "r²SCAN+rVV10", "program": "dft", "energy_above_hull_meV_per_atom": 98, "band_gap_eV": 1.17, "band_gap_with_spin_orbit_eV": 0.9, "magnetic_order": "antiferromagnetic"}, "notes_on_the_results": {"notes": ["HSE06 with spin–orbit coupling isn't set up here for magnets. The change that the coupling makes in r²SCAN+rVV10 would leave a gap of 2.06 eV, but what it does to this partly filled shell there needn't hold in HSE06."]}, "run_times": {"this_property": ["HSE06 single point with band energies, 2 runs (12 atoms, 36 k-points, bands at 4 k-points, spin-polarised): 4.9 to 5.9 min each on 16 vCPUs (Intel Xeon).", "PBEsol+U single point, 2 runs (12 atoms, 8 k-points, spin-polarised): 9 to 18 s each on 4 vCPUs (Intel Xeon).", "PBEsol+U search for the lowest filling of the orbitals (12 atoms, 8 k-points, spin-polarised, light settings): 15 s on 4 vCPUs (Intel Xeon).", "Together these used 2.9 vCPU-hours."]}}